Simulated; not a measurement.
{"formula": "BiGeF5", "space_group": "P1", "property": "electronic permittivity and Born charges", "method": {"name": "HSE06 perturbation theory, with the ions held, on the structure from r²SCAN", "program": "dft", "known_error": "In our tests of HSE06 on 19 crystals without moments, the electronic permittivity was typically 2% from the measured one, and at worst 35% too low."}, "notes": ["The indices and the reflectance, at normal incidence, hold well below the gap and above the vibrations, and the polarisability is by Clausius and Mossotti's relation. A single permittivity is a mean over directions, and the single index and the reflectance follow from the mean electronic permittivity. The principal indices are listed lowest first, and the birefringence is their spread.", "Tensors have x along a and y in the plane of a and b, and a Born tensor is that of the atom at its site's listed position, with a row for each direction of the field. An element's sites are numbered in the structure's order.", "The structure's stability wasn't tested in HSE06.", "The values leave out spin–orbit coupling.", "The remaining notes are on the crystal's structure and ground state.", "Without spin–orbit coupling, the gap in r²SCAN of a compound of Pb, Bi or Po can be far wider than the real one, as it is in PbTe and Bi₂Te₃.", "With spin–orbit coupling a gap in r²SCAN is usually too narrow, so it needn't be nearer the real one than the gap without."], "caution": "The crystal's structure or ground state is in some doubt; see the notes after the results.", "values": {"electronic_permittivity": 2.83, "refractive_index": 1.68, "principal_refractive_indices": [1.664, 1.678, 1.702], "birefringence": 0.038, "reflectance_below_the_gap": 0.065, "electronic_polarisability_Å3_per_formula_unit": 10.2, "electronic_permittivity_tensor": [[2.77, 0, 0.01], [0, 2.9, 0.01], [0.01, 0.01, 2.82]], "born_charges_e": [{"site": "Bi1", "mean": 4.55, "tensor": [[4.12, -0.25, -0.13], [0.01, 5.16, -0.27], [-0.14, -0.13, 4.37]]}, {"site": "Bi2", "mean": 4.59, "tensor": [[4.69, 0.22, 0.07], [-0.21, 5.09, 0.22], [-0.03, 0.22, 3.99]]}, {"site": "Ge1", "mean": 2.62, "tensor": [[2.54, 0.06, -0.03], [0.04, 2.41, 0.18], [0.17, 0.03, 2.9]]}, {"site": "Ge2", "mean": 2.44, "tensor": [[2.22, -0.32, 0.01], [-0.13, 2.26, -0.23], [-0.01, -0.17, 2.85]]}, {"site": "F1", "mean": -1.48, "tensor": [[-1.43, -0.48, -1.11], [-0.45, -1.06, -0.13], [-0.9, -0.14, -1.95]]}, {"site": "F2", "mean": -1.41, "tensor": [[-0.59, 0.01, 0.11], [0.19, -1.75, 0.87], [-0.01, 0.93, -1.9]]}, {"site": "F3", "mean": -1.33, "tensor": [[-1.17, 0.4, 0.84], [0.41, -0.71, -0.48], [1.12, -0.59, -2.1]]}, {"site": "F4", "mean": -1.56, "tensor": [[-1.9, 0.86, 0.19], [0.9, -1.92, 0.03], [0.15, 0.07, -0.86]]}, {"site": "F5", "mean": -1.46, "tensor": [[-1.25, -0.89, 0], [-0.69, -1.9, 0.11], [0.04, 0.14, -1.24]]}, {"site": "F6", "mean": -1.25, "tensor": [[-1.28, 0.63, 0.91], [0.66, -1.0, -0.54], [0.72, -0.33, -1.48]]}, {"site": "F7", "mean": -1.28, "tensor": [[-0.88, -0.34, -0.09], [-0.35, -1.48, 0.81], [-0.18, 0.45, -1.5]]}, {"site": "F8", "mean": -1.46, "tensor": [[-1.7, -0.78, 0.03], [-0.99, -2.11, 0.11], [-0.02, 0.1, -0.56]]}, {"site": "F9", "mean": -1.52, "tensor": [[-1.73, 1.3, 0.1], [1.3, -2.18, -0.05], [0.19, -0.15, -0.66]]}, {"site": "F10", "mean": -1.45, "tensor": [[-1.65, -0.42, -0.91], [-0.69, -0.82, -0.62], [-1.09, -0.43, -1.87]]}]}, "structure": {"cell": {"a": 4.938, "b": 6.8, "c": 7.163, "alpha": 97.31, "beta": 107.9, "gamma": 93.8}, "sites": [["Bi", "1a", 0, 0, 0], ["Bi", "1a", 0.4874, 0.4942, 0.0231], ["Ge", "1a", 0.1819, 0.736, 0.4634], ["Ge", "1a", 0.7424, 0.2378, 0.561], ["F", "1a", 0.0941, 0.2777, 0.7887], ["F", "1a", 0.1046, 0.9684, 0.3376], ["F", "1a", 0.0682, 0.8384, 0.6738], ["F", "1a", 0.1177, 0.6597, 0.0518], ["F", "1a", 0.3078, 0.3032, 0.1862], ["F", "1a", 0.5937, 0.4268, 0.6988], ["F", "1a", 0.6308, 0.0429, 0.6954], ["F", "1a", 0.6102, 0.8367, 0.9966], ["F", "1a", 0.7506, 0.2293, 0.0717], ["F", "1a", 0.7841, 0.6256, 0.3326]], "relaxed_in": "r²SCAN", "starting_structure": "a calculated one from the Alexandria database"}, "ground_state": {"method": "r²SCAN", "program": "dft", "energy_above_hull_meV_per_atom": 47, "magnetic_order": "none"}, "notes_on_the_results": {"notes": ["The remaining notes are on the crystal's structure and ground state.", "The crystal's relaxation moved far from the starting structure."]}, "run_times": {"this_property": ["HSE06 single point (14 atoms, 12 k-points): 13 s on 16 vCPUs (AMD EPYC).", "HSE06 DFPT permittivity and Born charges with their ground state (14 atoms, 12 k-points, further k-points of its own for the field's response): 53 s on 16 vCPUs (AMD EPYC).", "Together these used 18 vCPU-minutes."]}}